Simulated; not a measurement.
{"formula": "Hf4Co2In3Ga2", "space_group": "P2/m", "property": "relaxed structure and formation energy", "method": {"name": "r²SCAN", "program": "dft", "known_error": "On magnetic metals in our tests, it missed measured formation enthalpies by 0.08 eV per atom and volumes by 2% on average. Its competing phases and elements may have used any of our builds. Put on one zero, their energies agreed within 0.13 meV per atom in nine of ten, but about one magnetic run in fifty ended in another state."}, "notes": ["A learned potential took the relaxation's first steps, and DFT finished it. No distortion of lower symmetry was looked for, except any that an order of spins or orbitals brings, so the crystal may be unstable against one.", "The values with spin–orbit coupling rest on a further run, with no atom moved and the spins started along c. All the others leave it out.", "The hull is built from a list of measured and predicted phases of these elements, in the same method. Most of those were relaxed by a learned potential and then loosely by DFT, which in a few left the potential's cell as it was.", "In our tests the cohesive energies of 22 transition metals missed by 0.4 eV per atom on average, and a compound carries its elements' errors in proportion.", "The states at the Fermi level are averaged over about 0.1 eV.", "A label such as Hf1 counts that element's sites, in the structure's order.", "Our list of phases has no other structure of this formula, so none was compared.", "r²SCAN puts the magnetic metals Cr, Fe and Co too low in energy beside many of their compounds, so one that has been made can seem unstable, most of all where that element is among its competing phases. In our tests, the formation energies of CoSb, Co₂P, Zr₂Co, HfCo₂, FeGe, FeSi and Cr₃Si lay about 0.1 to 0.2 eV per atom above measured ones, but those of Pt's alloys with Cr or Fe (CrPt₃, FePt, FePt₃ and Fe₃Pt) lay about as far below.", "r²SCAN can give a metal moments that are too large, or that the real one lacks, and can choose the wrong order."], "values": {"formation_energy_eV_per_atom": -0.391, "energy_above_hull_meV_per_atom": 33, "cohesive_energy_eV_per_atom": 4.73, "band_gap_eV": 0.0, "states_at_fermi_level_per_eV_per_atom": 0.32, "unenhanced_sommerfeld_coefficient_mJ_per_K2_per_mol_of_atoms": 0.75, "density_g_per_cm3": 10.66, "volume_Å3_per_atom": 18.64, "magnetic_order": "antiferromagnetic", "kind_of_order_is_decided_in_this_method": true, "net_moment_μB_per_formula_unit": 0.0, "formation_energy_with_spin_orbit_eV_per_atom": -0.395, "band_gap_with_spin_orbit_eV": 0.0, "states_at_fermi_level_with_spin_orbit_per_eV_per_atom": 0.32, "dimensions_of_bonding": 3, "is_polar": false, "nearest_neighbours_Å": {"Co–Ga": 2.58, "Hf–Co": 2.6, "Co–In": 2.78, "In–Ga": 2.87}, "neighbours": {"Hf1": "4 Co (2 at 2.61 and 2 at 2.65 Å), 2 Ga at 2.96 Å, 4 In at 3.16 Å and 3 Hf (2 at 3.19 and 1 at 3.25 Å)", "Hf2": "2 Co at 2.60 Å, 4 Ga (2 at 2.86 and 2 at 2.93 Å), 4 In (2 at 3.11 and 2 at 3.17 Å) and 3 Hf (2 at 3.19 and 1 at 3.51 Å)", "Co": "1 Ga at 2.58 Å, 6 Hf (2 at 2.60, 2 at 2.61 and 2 at 2.65 Å), 1 Co at 2.62 Å and 1 In at 2.78 Å", "In1": "2 Ga at 2.87 Å, 4 In (2 at 2.91 and 2 at 3.19 Å) and 4 Hf at 3.11 Å", "In2": "1 Co at 2.78 Å, 4 In (1 at 2.91, 1 at 3.06 and 2 at 3.19 Å), 6 Hf (4 at 3.16 and 2 at 3.17 Å) and 1 Ga at 3.27 Å", "Ga": "1 Co at 2.58 Å, 6 Hf (2 at 2.86, 2 at 2.93 and 2 at 2.96 Å), 2 In at 2.87 and 3.27 Å and 3 Ga (2 at 3.19 and 1 at 3.32 Å)"}, "lowest_mixture_of_other_formulas": [{"formula": "Hf4Co2In5", "space_group": "P2/m", "share_of_atoms": 0.4, "formation_energy_eV_per_atom": -0.341, "structure_is_by_analogy": true}, {"formula": "HfCoGa", "space_group": "P-62m", "share_of_atoms": 0.327, "formation_energy_eV_per_atom": -0.513, "structure_is_from": "the Materials Project"}, {"formula": "HfGa", "space_group": "I4_1/amd", "share_of_atoms": 0.145, "formation_energy_eV_per_atom": -0.604, "structure_is_by_analogy": true}, {"formula": "Hf2In5", "space_group": "P4/mbm", "share_of_atoms": 0.127, "formation_energy_eV_per_atom": -0.251, "structure_is_from": "the Materials Project"}], "energy_above_that_mixture_meV_per_atom": 33}, "structure": {"cell": {"a": 7.337, "b": 3.194, "c": 8.757, "beta": 92.41}, "sites": [["Hf", "2m", 0.2993, 0, 0.5722], ["Hf", "2m", 0.332, 0, 0.1366], ["Co", "2n", 0.4282, 0.5, 0.3605], ["In", "1b", 0, 0.5, 0], ["In", "2n", 0.0494, 0.5, 0.332], ["Ga", "2n", 0.3451, 0.5, 0.8563]], "relaxed_in": "r²SCAN", "before_relaxation": {"source": "a calculated one, made by putting other elements into a structure from the Materials Project or the Crystallography Open Database and relaxing it with the learned potential PET-OMat", "space_group": "P2/m", "cell": {"a": 7.324, "b": 3.253, "c": 8.773, "beta": 92.7}, "sites": [["Hf", "2m", 0.3025, 0, 0.5738], ["Hf", "2m", 0.3329, 0, 0.1422], ["Co", "2n", 0.4305, 0.5, 0.3598], ["In", "1b", 0, 0.5, 0], ["In", "2n", 0.0491, 0.5, 0.334], ["Ga", "2n", 0.344, 0.5, 0.8589]]}}, "notes_on_the_results": {"notes": ["The formation energy is relative to hcp Hf, ferromagnetic fcc Co (lower in r²SCAN than its usual form), tetragonal In and α-Ga.", "The HfGa in the mixture lies 29 meV per atom below a measured form, which is in space group Pbcm (COD 1522450)."]}, "run_times": {"relaxation_and_ground_state": ["The learned potential PET-OMat, first guess at the structure, which DFT may not use (11 atoms): 7 s on 4 vCPUs (Intel Xeon).", "r²SCAN single point, 3 runs (11 atoms): from 23 s (216 k-points, light settings) to 70 s (48 k-points, spin-polarised) on 4 vCPUs, summing to 2.6 min.", "r²SCAN single point, 18 runs (spin-polarised): from 15 s (11 atoms, 216 k-points, light settings) to 93 s (22 atoms, 120 k-points, light settings) on 16 vCPUs, summing to 12 min.", "r²SCAN single point (11 atoms, 480 k-points, spin-polarised): 5 s on one H100 GPU.", "r²SCAN relaxation (11 atoms, 180 k-points, spin-polarised, 6 steps): 2.2 min on 4 vCPUs (Intel Xeon Platinum 8488C).", "r²SCAN relaxation (22 atoms, 108 k-points, spin-polarised, 4 steps): 48 s on 16 vCPUs (AMD EPYC).", "r²SCAN single point, 2 runs (22 atoms, 120 k-points, spin-polarised, light settings): 3.1 to 4.1 min each on 16 vCPUs (AMD EPYC).", "r²SCAN single point with band energies (22 atoms, 240 k-points, bands at 179 k-points, spin-polarised): 2.1 min on 16 vCPUs (AMD EPYC).", "r²SCAN single point with density of states (22 atoms, 48 k-points, 384-point k-mesh for the density of states, spin-polarised): 73 s on 16 vCPUs (Intel Xeon).", "r²SCAN+SOC single point with density of states (22 atoms, 48 k-points, 384-point k-mesh for the density of states): 7.1 min on 16 vCPUs (Intel Xeon).", "Together these used 8.3 vCPU-hours and 5 s of an H100."]}}